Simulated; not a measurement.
{"formula": "K4Ti4OI12", "space_group": "Cm", "property": "a calculation that gave no result", "of": {"calculation": "the electrons' response", "settings": {"functional": "hse06"}}, "method": {"name": "the electrons' response in HSE06, for the crystal as relaxed in r²SCAN+U+rVV10 (U = 1.4 eV on Ti)", "program": "dft"}, "notes": ["The remaining notes are on the crystal's structure and ground state.", "In our tests on five chlorides and bromides, the gap in r²SCAN with a U was up to 1.5 eV too narrow.", "r²SCAN+U+rVV10 can choose the wrong magnetic order, or give one to a crystal that really has none.", "A U can give moments to a compound with one d electron that really has none, as it does the metal SrVO₃, and VO₂, whose ions really pair.", "With a U, an order of the d orbitals can distort a crystal far more than it really does."], "caution": "The crystal's structure or ground state is in some doubt; see the notes after the results.", "structure": {"cell": {"a": 19.452, "b": 7.971, "c": 13.704, "beta": 134.72}, "sites": [["K", "2a", 0, 0, 0], ["K", "2a", 0.1644, 0, 0.5299], ["K", "2a", 0.3987, 0, 0.1646], ["K", "2a", 0.7651, 0, 0.3589], ["Ti", "2a", 0.4311, 0, 0.5854], ["Ti", "2a", 0.5523, 0, 0.878], ["Ti", "2a", 0.6174, 0, 0.6514], ["Ti", "2a", 0.7307, 0, 0.9394], ["O", "2a", 0.5868, 0, 0.7681], ["I", "2a", 0.225, 0, 0.3445], ["I", "2a", 0.5209, 0, 0.0554], ["I", "2a", 0.6438, 0, 0.4691], ["I", "2a", 0.9362, 0, 0.1825], ["I", "4b", 0.2002, 0.2518, 0.0568], ["I", "4b", 0.2632, 0.2523, 0.825], ["I", "4b", 0.4068, 0.25, 0.7062], ["I", "4b", 0.4661, 0.2465, 0.4727]], "relaxed_in": "r²SCAN+U+rVV10 (U = 1.4 eV on Ti)", "starting_structure": "a calculated one from the Materials Project"}, "ground_state": {"method": "r²SCAN+U+rVV10", "program": "dft", "energy_above_hull_meV_per_atom": 32, "magnetic_order": "antiferromagnetic"}, "notes_on_the_results": {"notes": ["This cell's response would need more memory than we allow.", "The remaining notes are on the crystal's structure and ground state.", "The crystal's relaxation began in space group I4/m with 21 atoms in the primitive cell, and didn't keep that symmetry.", "Against the structure on which the magnetic orders were first compared, the lowest one's relaxation shifts atoms by up to 0.11 Å."]}, "run_times": {"this_calculation": ["HSE06 single point (42 atoms, 8 k-points, spin-polarised): 2.2 h on 32 vCPUs (AMD EPYC).", "HSE06 DFPT permittivity and Born charges with their ground state, out of memory (42 atoms, 8 k-points, spin-polarised): 4.9 h on 32 vCPUs (Intel Xeon).", "Together these used 227 vCPU-hours."]}}